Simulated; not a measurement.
{"formula": "Rb2CuTaSe4", "space_group": "Fddd", "property": "point defect", "of": {"defect": "Co on Ta's site"}, "method": {"name": "r²SCAN+rVV10 supercell at one k-point, searched from several starting structures in PBEsol, corrected for its size, and set against HSE06's band edges", "program": "VASP 6.6.1, with our DFT code for the band edges and the permittivity, and pydefect 0.10.1 for the correction", "known_error": "Twenty-nine levels of Ti to Cu, nearly all in tetrahedral semiconductors, were 0.2 eV from measured ones on average, but both in gaps of over 3.5 eV were 0.8 too high; formation energies were 0.5 eV off for Schottky and Frenkel pairs, nearly all in halides, and a like calculation of neutral oxygen vacancies was 0.8 eV off."}, "notes": ["Charges from +2 to −4 were calculated, in a supercell of 48 atoms whose images lie 11.0 Å apart. There, at one mean-value k-point, away from Γ, VASP relaxed 37 defect structures with PBEsol, and then, with r²SCAN+rVV10, the best at each charge that the defect held. A relaxation stops, often at its first step in the second functional, once it is predicted to gain under 4 meV more in the first or 8 meV in the second, and that gain is counted. One that runs out of steps may have up to 50 meV left. The size correction (after Kumagai and Oba) uses a static permittivity of 6.3 to 7.5 by axis.", "The remaining notes are on the crystal's structure and ground state.", "r²SCAN+rVV10 puts Cu's and Ag's filled d levels too high, so such a compound's gap is typically 0.6 to 1.1 eV too narrow, and can close."], "caution": "Some of these results are doubtful; see the notes after them.", "values": {"host_band_gap_eV": 2.91, "stable_charges": [1, 0, -1, -2], "further_charges_may_be_stable": true, "transition_levels": [{"charges": "+1/0", "above_valence_band_eV": 0.22, "below_conduction_band_eV": 2.69}, {"charges": "0/-1", "above_valence_band_eV": 1.31, "below_conduction_band_eV": 1.6}, {"charges": "-1/-2", "above_valence_band_eV": 2.31, "below_conduction_band_eV": 0.6}], "formation_energy_with_fermi_level_at_valence_band_top_eV": {"+1": 0.91, "0": 1.13, "-1": 2.43, "-2": 4.74, "-3": 7.95}, "formation_energy_with_fermi_level_in_mid_gap_eV": 0.98, "growth_for_these_energies": {"favours_the_defect": "most", "chemical_potentials_from_elements_at_0_K_eV": {"Co": -0.92, "Ta": -3.6}, "in_equilibrium_with": ["solid Rb₃TaSe₄ (structure by analogy)", "solid Rb₂Se₃ from the Materials Project", "solid CuCo₂Se₄ (structure by analogy)", "solid RbCu₂Se₂ (structure by analogy)"]}, "unpaired_electrons": {"+1": 1, "0": 0, "-1": 5, "-2": 4}, "capture_of_a_carrier": {"charge_before": -2, "captures": "hole", "zero_phonon_line_eV": 2.31, "relaxation_energy_eV": 0.23, "mean_phonon_energy_meV": 20, "huang_rhys_factor": 11.8, "classical_barrier_to_nonradiative_capture_eV": 4.68, "emission_peak_if_radiative_eV": 2.08, "emission_width_at_300_K_eV": 0.26}}, "structure": {"origin_choice": 2, "cell": {"a": 5.737, "b": 13.816, "c": 24.436}, "sites": [["Rb", "16g", 0.125, 0.125, 0.4457], ["Cu", "8a", 0.125, 0.125, 0.125], ["Ta", "8b", 0.125, 0.125, 0.625], ["Se", "32h", 0.1198, 0.2747, 0.9314]], "relaxed_in": "r²SCAN+rVV10", "starting_structure": "a measured one from the Crystallography Open Database"}, "ground_state": {"method": "r²SCAN+rVV10", "program": "our DFT code", "energy_above_hull_meV_per_atom": 0, "magnetic_order": "none"}, "notes_on_the_results": {"notes": ["Aligned by the mean electrostatic potential, HSE06's valence-band top lies 0.42 eV below r²SCAN+rVV10's, and its conduction-band bottom 0.24 eV above r²SCAN+rVV10's, whose gap is 2.24 eV with the supercell's settings. These values leave out spin–orbit coupling, which narrows the ground state's gap by 0.04 eV. Unless it is said below, a deep level stays put while those edges move, so its depth changes by that edge's shift.", "At a charge of −2, with four unpaired electrons and 73% of the atoms' spin on one Co, it has 4 Se at 2.40 Å and 2 Cu at 2.88 Å, where Ta had 4 Se at 2.41 Å and 2 Cu at 2.87 Å. At a charge of −1, with five unpaired electrons and 62% of the atoms' spin on one Co, it has 4 Se at 2.35 Å and 2 Cu at 2.82 Å, where Ta had 4 Se at 2.41 Å and 2 Cu at 2.87 Å. At a charge of 0, it has 4 Se at 2.22 Å and 2 Cu at 2.89 Å, where Ta had 4 Se at 2.41 Å and 2 Cu at 2.87 Å. At a charge of +1, with one unpaired electron and 74% of the atoms' spin on one Co, it has 4 Se at 2.21 Å and 2 Cu at 2.86 to 2.89 Å, where Ta had 4 Se at 2.41 Å and 2 Cu at 2.87 Å.", "At a charge of −2 the defect can capture a hole from the valence-band top, which frees 2.31 eV. The atoms then move, by 2.3 amu^½ Å in mass-weighted distance, and give 0.23 eV to phonons, so the emission peaks at 2.08 eV. Of that relaxation, 0.14 eV is the correction for the cell's size, mostly for the ions' polarisation beyond it. The motion and its forces are only those within the cell. By the forces that set off that motion, the phonons' mean energy is 20 meV, and so the Huang–Rhys factor is 12. That makes the band 0.16 eV wide at half its height in the cold, and 0.26 eV at 300 K. The two states' parabolas cross 4.7 eV up, which is the classical barrier to capture without light. Any error in HSE06's gap passes into these energies. Stiff modes rule the phonons' mean energy, so the Huang–Rhys factor is a lower bound. This isn't the light of a transition within Co's own d or f shells, which wasn't calculated. In our tests in GaN, this method's emission peaks were 0.15 to 0.9 eV too low.", "Where Co has a partly filled d or f shell, its levels are less sure, since r²SCAN misplaces such a shell. At a charge of +2 a state with two unpaired electrons lay lowest in PBEsol, but had some of its charge in a band. So the one that was kept, with no unpaired electrons, may be an excited state, and that charge more stable than it seems.", "With the Fermi level at the valence-band top, the formation energy is 1.95 eV at a charge of +2. By these runs that charge is never stable, and in a larger cell the defect may not keep it.", "With the Fermi level less than 0.54 eV below the conduction-band bottom its energy is below zero, so it would form until it had pushed the Fermi level back.", "The size correction reaches 2.4 eV, so the energy at a charge of −3 is less sure. The level (+1/0) lies inside r²SCAN's own valence band, and would leave the gap if it moved with that edge to HSE06's. Only the nearest neighbours are listed, so longer bonds may be left out. HSE06 often makes so wide a gap too narrow, by a few tenths of an eV or, in the widest, by over 2 eV, so levels may lie further from one edge or both than is given, and one just inside the true gap may be missed. The edges' error also passes into the formation energies of charged states, and of those with a shallow or localised carrier."]}, "run_times": {"this_property": ["Our DFT code, r²SCAN single point, 2 runs (16 atoms): 17 s (20 k-points) and 29 s (80 k-points) on 4 vCPUs (AMD EPYC).", "Our DFT code, r²SCAN single point with band energies, 2 runs (16 atoms, 20 k-points): 12 s (bands at 27 k-points) and 17 s (bands at 64 k-points) on 16 vCPUs (AMD EPYC).", "Our DFT code, HSE06 single point with band energies (16 atoms, 24 k-points, bands at 4 k-points): 3.4 min on 16 vCPUs (Intel Xeon).", "Our DFT code, r²SCAN single point with band energies (16 atoms, 75 k-points, bands at 4 k-points): 32 s on 4 vCPUs (Intel Xeon).", "Our DFT code, r²SCAN DFPT Γ-point phonons, permittivity and Born charges with their ground state (16 atoms, 40 k-points, further k-points of its own for the field's response): 76 s on 16 vCPUs (Intel Xeon).", "pydefect, finite-size charge corrections, 45 runs: 1 to 3 s each on 4 vCPUs, summing to 1.7 min.", "Its runs, timed or not, include those on the perfect crystal, and any on an element, but not those behind its hull of competing phases."]}}